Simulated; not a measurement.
{"formula": "VCo3Al2", "space_group": "P4/mmm", "property": "magnetic ground state among collinear orders", "method": {"name": "r²SCAN", "program": "dft", "known_error": "On metals of V to Ni other than oxides and halides in our tests, it told rightly whether a magnet has a net moment or is an antiferromagnet in 82 of 96, made strong magnets' net moments 14% too large on average, and gave moments to 13 of 22 that have no magnetic order. Its competing phases and elements may have used any of our builds. Put on one zero, their energies agreed within 0.13 meV per atom in nine of ten, but about one magnetic run in fifty ended in another state."}, "notes": ["The moments are spins alone, and a site's is that within a sphere whose radius is about 0.4 of its atom's shortest bond.", "A label such as Co1 counts that element's sites, in the structure's order.", "r²SCAN puts the magnetic metals Cr, Fe and Co too low in energy beside many of their compounds, so one that has been made can seem unstable, most of all where that element is among its competing phases.", "Plain r²SCAN's moments in the antiferromagnetic metals that we tested were about right where the measured ones are large, but 1 to 2 μB too high where those are about 2 μB or less. Plain r²SCAN also gives moments, small or large, to many metals that have no magnetic order."], "caution": "Some of these results are doubtful; see the notes after them.", "values": {"magnetic_order": "antiferromagnetic", "kind_of_order_is_decided_in_this_method": true, "net_moment_μB_per_formula_unit": 0.0, "site_moments_μB": {"Co1": [0.77, -0.77], "Co2": [1.24, -1.24]}, "list_of_orders": [{"order": "the ground state's order (spins opposed in half of the Co1–Co1 pairs at 2.83 Å)", "energy_meV_per_magnetic_atom": -8.8}, {"order": "parallel spins (0.3 μB on V and 1.1 μB on only 2/3 of the Co)", "energy_meV_per_magnetic_atom": 0}, {"order": "spins opposed in half of the Co2–V pairs at 2.46 Å and half of the Co1–Co1 pairs at 2.83 Å (0.3 μB on V)", "energy_meV_per_magnetic_atom": 2.9}]}, "structure": {"cell": {"a": 2.851, "c": 8.646}, "sites": [["V", "1a", 0, 0, 0], ["Co", "1d", 0.5, 0.5, 0.5], ["Co", "2h", 0.5, 0.5, 0.1615], ["Al", "2g", 0, 0, 0.3366]], "relaxed_in": "r²SCAN", "starting_structure": "a calculated one from the Alexandria database"}, "ground_state": {"method": "r²SCAN", "program": "dft", "energy_above_hull_meV_per_atom": 59}, "notes_on_the_results": {"notes": ["By their coarse meshes of k-points, the list's energies can be several meV off.", "Spins are opposed in all of the Co2–Co2 pairs at 2.79 Å and in half of the Co1–Co1 pairs at 2.85 Å.", "This is the lowest state found from 15 collinear starts. The list's distances and energies, per Co, are from rougher runs with fewer k-points, on the structure relaxed from parallel spins. With the two compared states relaxed and with the full k-points, this state lies 16.1 meV per Co below parallel spins. The list leaves out further states, from +4.4 up.", "In its magnetic order, a distortion strains the crystal by up to 1.2%, which is averaged out in the structure that is given."]}}